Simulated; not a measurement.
{"formula": "Nb2VCo9", "space_group": "P4/mmm", "property": "magnetic ordering temperature, exchange couplings and magnons", "method": {"name": "r²SCAN linear response, with a classical Monte Carlo", "program": "The DFT code and UppASD 6.0.2"}, "notes": ["The spins are turned slightly, with all the electrons free to relax, and the energy is mapped on E = −Σ J e·e over pairs of unit vectors, so a positive J favours parallel spins.", "The Curie–Weiss temperature is much rougher than an ordering temperature, and can have the wrong sign where couplings compete.", "A coupling's neighbours are the number of such pairs that an atom of its first site has, on average.", "An element's sites are numbered as they come in the structure.", "The remaining notes are on the crystal's structure and ground state.", "r²SCAN puts the magnetic metals Cr, Fe and Co too low in energy beside many of their compounds, so one that has been made can seem unstable, most of all where that element is among its competing phases.", "r²SCAN can give a metal moments that are too large, or that the real one lacks, and can choose the wrong order."], "structure": {"cell": {"a": 3.6, "c": 10.694}, "sites": [["Nb", "2g", 0, 0, 0.3319], ["V", "1a", 0, 0, 0], ["Co", "1c", 0.5, 0.5, 0], ["Co", "2e", 0, 0.5, 0.5], ["Co", "2h", 0.5, 0.5, 0.3287], ["Co", "4i", 0, 0.5, 0.1567]], "relaxed_in": "r²SCAN", "starting_structure": "a calculated one from the Alexandria database"}, "values": {"curie_temperature_K": 549, "mean_field_temperature_K": 857, "curie_weiss_temperature_K": -481, "model_keeps_the_order": true, "magnon_bandwidth_meV": 807, "spin_wave_stiffness_meV_Å2": 562, "exchange_stiffness_pJ_per_m": 8.8, "mean_spins_with_what_they_induce_μB": {"V": 1.1, "Co1": 1.28, "Co2": 0.45, "Co3": 0.53, "Co4": 0.82}, "chief_couplings": [{"pair": "V–Co4", "distance_Å": 2.46, "neighbours": 8, "spins": "opposed", "J_meV": -28.0}, {"pair": "V–Co4", "distance_Å": 4.36, "neighbours": 16, "spins": "opposed", "J_meV": -6.6}, {"pair": "Co1–Co4", "distance_Å": 2.46, "neighbours": 8, "spins": "parallel", "J_meV": 15.2}, {"pair": "V–Co1", "distance_Å": 2.55, "neighbours": 4, "spins": "opposed", "J_meV": -28.3}, {"pair": "Co2–Co2", "distance_Å": 2.55, "neighbours": 4, "spins": "parallel", "J_meV": 6.0}, {"pair": "Co4–Co4", "distance_Å": 2.55, "neighbours": 4, "spins": "parallel", "J_meV": 6.3}, {"pair": "Co2–Co3", "distance_Å": 2.57, "neighbours": 4, "spins": "parallel", "J_meV": 4.2}, {"pair": "Co3–Co4", "distance_Å": 2.57, "neighbours": 4, "spins": "parallel", "J_meV": 9.5}, {"pair": "V–V", "distance_Å": 3.6, "neighbours": 4, "spins": "parallel", "J_meV": -11.9}]}, "ground_state": {"method": "r²SCAN", "program": "dft", "energy_above_hull_meV_per_atom": 52, "magnetic_order": "ferrimagnetic"}, "notes_on_the_results": {"notes": ["In this calculation it is a metal. The moment on Nb (0.46 μB) counts as induced, and not as a spin. Induced moments are by Hirshfeld's partitioning.", "All of one atom's couplings add up to: V +453, Co1 +241, Co2 +50.5, Co3 +69.2, Co4 +133 meV. In such a sum each counts as positive where it favours this order. The model fades them out between 12 and 24 Å, and each sum is of the faded ones, though the chief couplings are given whole. In the model, parallel spins lie 107 meV per spin above this order, with the structure held.", "In the model this order is stable against every small turn, so no spiral, canting or other order lies lower.", "Near its ordering temperature its more weakly coupled spins have lost most of their order, which loosens the ties among the rest. So that temperature is from a second Monte Carlo, on a larger sample that is shaped for the stiffness left there. It is only an estimate, and may be the temperature at which the order spreads across one of that sample's layers. Pairs with the small moments of V, Co2, Co3 and Co4 carry 99% of the couplings. Such moments change their size as they turn, which the model leaves out, so the temperatures are rough. In a ferrimagnet the Curie–Weiss temperature describes only the susceptibility far above the transition, and says little about the transition itself.", "The magnons are from linear spin-wave theory without anisotropy. Their stiffness is the geometric mean of three principal values that run from 410 to 660 meV Å². The higher magnons would be broadened by the electrons' spin flips.", "The response is on a k-mesh of 980 points, with a smearing of 0.1 eV.", "A metal's distant couplings converge slowly. In our test on 142 metals of up to 16 atoms, by the force theorem, a k-mesh 1.5 times as fine, with the couplings faded out by 36 Å, changed the mean-field temperature by a median 1%. It changed those stiffnesses and magnon speeds that we would give as values by a median 3%, and one in ten by over 14%, and it reversed the order's stability against small turns in 9 of the metals."]}, "run_times": {"this_property": ["r²SCAN single point (12 atoms, 128 k-points, spin-polarised, light settings): 21 s on 4 vCPUs (Intel Xeon).", "r²SCAN single point with exchange couplings (12 atoms, 980 k-points, spin-polarised): 12 min on 16 vCPUs (Intel Xeon).", "UppASD, classical Heisenberg Monte Carlo temperature scan with the model's ground state and spin waves (10 spins and 20,844 couplings per cell, supercells of some thousands of spins): 31 min on 4 vCPUs (AMD EPYC).", "UppASD, classical Heisenberg Monte Carlo temperature scan on a larger sample (a supercell of some tens of thousands of spins): 45 min on 16 vCPUs (AMD EPYC).", "Together these used 17 vCPU-hours."]}}